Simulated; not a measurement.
{"subject": "A step of wet etching: the Ti–O bond of Ti(OH)₃–OTi(OH)₃, attacked in water by H₃PO₄, with 4 further water molecules", "context": "The cluster is a free molecule that stands for one site of TiO₂, with no lattice to hold it. A metal starts with at most four neighbours here, fewer than it has in many solids, and so may react far more easily than its film. Its levels include its uptake of water, which is taken to be fast, so they aren't like for like with a nonmetal's. It can take up only the case's own few waters, which it shares with any second metal, so it may still have too few. The etchant is met in hot phosphoric acid. Clusters and etchants are crossed systematically, so this needn't be a workable etch, and one step's rate isn't a film's etch rate.", "cluster_smiles": "[OH][Ti]([OH])([OH])[O:2][Ti:1]([OH])([OH])[OH]", "etchant_smiles": "[OH:3]P(O)(O)=O", "numbered_atoms": "1 is the centre, 2 leaves it, and 3 or an atom like it attacks. Protons on N, O, S and halogens are free to move, so the names are of the starting forms.", "total_charge": 0, "method": {"search": "A learned potential (OrbMol-v2), with a correction for the solvent that we fitted to DFT, searched at random for the complexes, intermediates and saddles, with protons passing directly or by way of the other molecules. It kept only paths on which the named etchant breaks the named bond, though a water may bind the centre too, and which leave the cluster's other bonds whole. So an attack by another of the molecules, on another bond or on a capping group may be faster. It also left out structures with a further bridge to a metal, which can be much lower. Most of that search ran on a quicker network that we taught to copy the potential, which then refined the lowest. A second search tried more of the waters on each metal, and other ways of sharing them and their protons, at the minima and saddles of the likelier paths, and a third did so again at those that then seemed to decide the barrier. DFT converged those that seemed clearly lower, and ωB97M-V chose among them. B3LYP-D4 binds each of a metal's ligands about 10 kJ/mol more weakly than ωB97M-V. That, and its liking for H₃O⁺, were then allowed for in choosing those forms, the paths and the side wells. All structures are closed shells, so no path by way of radicals, or of the solid's own electrons and holes, was searched.", "structures_and_vibrations": "B3LYP-D4 in PySCF, in a C-PCM continuum of water with SMD's radii (but at least 2 Å for metals), then converged the lowest candidates, followed each saddle downhill to both its ends by relaxations in short steps, and gave the vibrations, by differences of its forces. Its basis is def2-SVP on H to F, and def2-TZVP on heavier atoms without the main groups' f functions, with diffuse functions on N, chalcogens and halogens. Every structure, vibration and energy here is from DFT or beyond. ", "energies": "Final energies are single points by PySCF, in the def2-TZVPD basis with density fitting, in SMD's continuum of water at 25 °C, with SMD18's radii for Br and I and at least 2 Å for each metal. Elements past Kr have def2's scalar-relativistic core potentials, and there is no other relativity, no spin–orbit coupling and no counterpoise correction. The second continuum is C-PCM, with 1.2 times the van der Waals radii (1.32 Å for H, and at least 2.4 Å for metals) and no surface tensions. The values in a vacuum are on the same structures. There most ions with two or more negative charges don't bind their last electrons, which only the basis holds in. CCSD(T) is a composite estimate of its basis limit in a vacuum, with ωB97M-V's solvation energy added: Hartree–Fock in quadruple zeta, MP2's correlation extrapolated from triple and quadruple zeta (both by PySCF), and Psi4's DLPNO-CCSD(T) less its local MP2 in triple zeta, with its normal cut-offs, but for a tight one on pairs and looser ones on triples. The bases are jun-cc-pV(n+d)Z for H, B to F and Al to Cl, cc-pwCVnZ for the d block, and aug-cc-pwCVnZ less its highest diffuse shell for the heavier p block, with core potentials from Cu on. The d block's outer cores and the heavier p block's d shells are correlated, and other cores are frozen. On 14 small reactions of ours, the local approximation was 0.014 eV (0.6% of their mean size) from canonical CCSD(T) on average, and at most 0.04 eV (3%), and bound every complex a little too weakly.", "charges_and_bond_orders": "Charges, Wiberg's bond orders (both in intrinsic atomic orbitals) and frontier levels are ωB97M-V's in SMD. Atoms are numbered by their lines in that point's own structure, and angles are in degrees.", "free_energies": "A free energy adds to each method's energy the zero-point and thermal terms of a rigid rotor and harmonic oscillator, with Grimme's free-rotor entropy for soft modes, at 1 mol/L. Each state is the lowest arrangement that was found for it, with no symmetry number or entropy of conformers, so values are for one bond. Changes of conformer and of hydrogen bonds, the moves of protons away from an intermediate's centre or within the reactants' and products' complexes, and a metal's uptake of water are all taken to be fast.", "barriers_and_rates": "The barrier is the largest rise in free energy along the path, from the separate reactants, their complex, or any intermediate that is reached before that rise's top. B3LYP-D4, with estimated thermal terms, judges which minima off the path are so reached. But where such a minimum seemed deep enough to raise the barrier, and its way in lay within about 30 kJ/mol of that top, ωB97M-V at 25 °C settles it for all methods. Every method's barrier is along the path that is lowest by ωB97M-V, which needn't be its own lowest. Rates are Eyring's, with no tunnelling or recrossing. The continuum is that of pure water at 25 °C at every temperature, which is a rough stand-in for a hot or concentrated bath, and its own entropy is counted in the energy. Bringing molecules together costs a gas's entropy here, so a barrier from the separate reactants probably grows too fast with temperature, by roughly 15 kJ/mol in 100 K, and these rates give no reliable activation energy."}, "known_errors": "These calculations missed their check against measurements, in every method. On 31 measured rates of molecules in water, ωB97M-V's barriers are 13 kJ/mol (17%) off on average, which is over a hundredfold in rate. It orders 49 of 53 clearly different pairs of molecules' rates rightly, but its differences are about as far off as the measured ones are large. Against 19 etch rates of Si, Ge and their compounds, each taken as one site's barrier, it's 27 kJ/mol (30%) off, and orders only 16 of 21 clear pairs rightly, so it doesn't predict selectivities. Its 22 activation energies are 30 kJ/mol (51%) too low on average. No molecule tested an oxidation, fluoride's attack on Si, or any bond of Si or Ge but Si–O, and nothing tested HfO₂, ZrO₂, a low-k film or any III–V compound but AlN. For metals, ωB97M-V's barriers are 15 kJ/mol (29%) too low on average for eight exchanges on dissolved Al and Ga. Against nine etch rates of metals' oxides they are 44 (54%) too low, and order only 8 of 14 clear pairs rightly. In our own tests, three new searches in place of the one, with an earlier and less thorough way of following them up, moved 102 barriers by 4 kJ/mol (6%) on average, 13 of them by over 10, and by at most 26. Converging and vibrating the structures again in a triple-zeta basis on every atom moved 21 smaller cases' barriers by 1.2 kJ/mol (1.4%) on average, and by at most 4. The forces leave out the grid's response. Adding it, on a finer grid, moved 34 structures' free energies by 0.3 kJ/mol on average (0.4% of a typical barrier), and by at most 3.", "separate_reactants": {"about": "The zero of every level is the cluster alone at 1 mol/L, and the etchant together with its waters at 1 mol/L, each in the continuum. Its metal has taken up no more water there, so the other levels include any that it then binds.", "cluster": {"centre": "Ti6", "centre's_charge": 1.53, "centre's_neighbours": [{"atoms": "Ti6–O5", "group": "O(Ti), which leaves", "length_ang": 1.803, "bond_order": 0.99, "charge": -0.75, "hydrogen_bonds_accepted": 0}, {"atoms": "Ti6–O7", "group": "OH", "length_ang": 1.813, "bond_order": 0.99, "charge": -0.79, "hydrogen_bonds_accepted": 0, "angle_from_the_leaving_atom": 113}, {"atoms": "Ti6–O8", "group": "OH", "length_ang": 1.843, "bond_order": 0.87, "charge": -0.8, "hydrogen_bonds_accepted": 1, "angle_from_the_leaving_atom": 102}, {"atoms": "Ti6–O9", "group": "OH", "length_ang": 1.822, "bond_order": 0.96, "charge": -0.8, "hydrogen_bonds_accepted": 0, "angle_from_the_leaving_atom": 112}], "highest_filled_eV": -11.124, "lowest_empty_eV": 0.459}, "etchant_with_its_waters": {"molecules": "H₃PO₄ + 4 H₂O", "highest_filled_eV": -11.133}}, "mechanism": "binding first: the metal takes a new group, beside its waters or in place of one, and the bond breaks afterwards", "lowest_path_found": [{"point": "the reactants' complex", "molecules": "Ti₂H₁₅O₁₁⁺ + H₂PO₄⁻", "free_energy_at_25_C_kJ_per_mol": {"ωB97M-V": -32.8, "PBE0-D3(BJ)": -14.5, "r²SCAN-D4": -32.8, "LC-ωPBE-D3(BJ)": -27.9, "ωB97M-V in C-PCM": -39.1}, "energy_without_thermal_terms_by_ωB97M-V_kJ_per_mol": -116.7, "centre": "Ti6", "centre's_charge": 1.49, "centre's_neighbours": [{"atoms": "Ti6–O5", "group": "O(Ti), which leaves", "length_ang": 1.945, "bond_order": 0.61, "charge": -0.69, "hydrogen_bonds_accepted": 0}, {"atoms": "Ti6–O7", "group": "OH", "length_ang": 1.846, "bond_order": 0.95, "charge": -0.79, "hydrogen_bonds_accepted": 0, "angle_from_the_leaving_atom": 164}, {"atoms": "Ti6–O8", "group": "OH", "length_ang": 1.837, "bond_order": 0.97, "charge": -0.78, "hydrogen_bonds_accepted": 0, "angle_from_the_leaving_atom": 95}, {"atoms": "Ti6–O9", "group": "OH", "length_ang": 1.903, "bond_order": 0.75, "charge": -0.79, "hydrogen_bonds_accepted": 1, "angle_from_the_leaving_atom": 91}, {"atoms": "Ti6–O17", "group": "OH₂", "length_ang": 2.184, "bond_order": 0.3, "charge": -0.72, "hydrogen_bonds_accepted": 0, "angle_from_the_leaving_atom": 83}, {"atoms": "Ti6–O18", "group": "OH₂", "length_ang": 2.242, "bond_order": 0.25, "charge": -0.74, "hydrogen_bonds_accepted": 0, "angle_from_the_leaving_atom": 83}]}, {"point": "saddle 1", "what": "Between the two ends of its descents, Ti6–O13 forms.", "unstable_mode_per_cm": "205i", "that_mode_mostly_changes": ["Ti6–O13"], "free_energy_at_25_C_kJ_per_mol": {"ωB97M-V": -21.4, "PBE0-D3(BJ)": -1.6, "r²SCAN-D4": -22.1, "LC-ωPBE-D3(BJ)": -15.3, "ωB97M-V in C-PCM": -29.1}, "energy_without_thermal_terms_by_ωB97M-V_kJ_per_mol": -110.2, "centre": "Ti6", "centre's_charge": 1.49, "centre's_neighbours": [{"atoms": "Ti6–O5", "group": "O(Ti), which leaves", "length_ang": 1.92, "bond_order": 0.67, "charge": -0.7, "hydrogen_bonds_accepted": 0}, {"atoms": "Ti6–O7", "group": "OH", "length_ang": 1.819, "bond_order": 1.03, "charge": -0.75, "hydrogen_bonds_accepted": 0, "angle_from_the_leaving_atom": 100}, {"atoms": "Ti6–O8", "group": "OH", "length_ang": 1.905, "bond_order": 0.75, "charge": -0.8, "hydrogen_bonds_accepted": 1, "angle_from_the_leaving_atom": 93}, {"atoms": "Ti6–O9", "group": "OH", "length_ang": 1.843, "bond_order": 0.96, "charge": -0.79, "hydrogen_bonds_accepted": 0, "angle_from_the_leaving_atom": 155}, {"atoms": "Ti6–O13", "group": "O(P)", "length_ang": 2.487, "bond_order": 0.17, "charge": -1.02, "hydrogen_bonds_accepted": 1, "angle_from_the_leaving_atom": 79}, {"atoms": "Ti6–O17", "group": "OH₂", "length_ang": 2.242, "bond_order": 0.27, "charge": -0.73, "hydrogen_bonds_accepted": 0, "angle_from_the_leaving_atom": 82}]}, {"point": "intermediate 1", "what": "an intermediate with the bond whole, and a new group other than water on the metal", "molecules": "Ti₂H₁₅PO₁₄ + H₂O", "free_energy_at_25_C_kJ_per_mol": {"ωB97M-V": -45.5, "PBE0-D3(BJ)": -25.7, "r²SCAN-D4": -47.8, "LC-ωPBE-D3(BJ)": -39.2, "ωB97M-V in C-PCM": -42.0}, "energy_without_thermal_terms_by_ωB97M-V_kJ_per_mol": -143.8, "centre": "Ti6", "centre's_charge": 1.47, "centre's_neighbours": [{"atoms": "Ti6–O5", "group": "O(Ti), which leaves", "length_ang": 1.855, "bond_order": 0.85, "charge": -0.7, "hydrogen_bonds_accepted": 0}, {"atoms": "Ti6–O7", "group": "OH", "length_ang": 1.836, "bond_order": 0.98, "charge": -0.77, "hydrogen_bonds_accepted": 0, "angle_from_the_leaving_atom": 101}, {"atoms": "Ti6–O8", "group": "OH₂", "length_ang": 2.257, "bond_order": 0.24, "charge": -0.73, "hydrogen_bonds_accepted": 0, "angle_from_the_leaving_atom": 83}, {"atoms": "Ti6–O9", "group": "OH", "length_ang": 1.84, "bond_order": 0.97, "charge": -0.77, "hydrogen_bonds_accepted": 0, "angle_from_the_leaving_atom": 101}, {"atoms": "Ti6–O13", "group": "O(P)", "length_ang": 2.008, "bond_order": 0.49, "charge": -0.95, "hydrogen_bonds_accepted": 1, "angle_from_the_leaving_atom": 91}, {"atoms": "Ti6–O17", "group": "OH₂", "length_ang": 2.176, "bond_order": 0.31, "charge": -0.72, "hydrogen_bonds_accepted": 0, "angle_from_the_leaving_atom": 160}]}, {"point": "saddle 2", "what": "Between the two ends of its descents, Ti6–O5 breaks.", "unstable_mode_per_cm": "190i", "that_mode_mostly_changes": ["O5–Ti6"], "free_energy_at_25_C_kJ_per_mol": {"ωB97M-V": 0.9, "PBE0-D3(BJ)": 24.1, "r²SCAN-D4": 2.5, "LC-ωPBE-D3(BJ)": 4.7, "ωB97M-V in C-PCM": 5.9}, "energy_without_thermal_terms_by_ωB97M-V_kJ_per_mol": -95.0, "centre": "Ti6", "centre's_charge": 1.49, "centre's_neighbours": [{"atoms": "Ti6–O5", "group": "O(Ti), which leaves", "length_ang": 2.477, "bond_order": 0.18, "charge": -0.66, "hydrogen_bonds_accepted": 1}, {"atoms": "Ti6–O7", "group": "OH", "length_ang": 1.839, "bond_order": 0.96, "charge": -0.78, "hydrogen_bonds_accepted": 0, "angle_from_the_leaving_atom": 79}, {"atoms": "Ti6–O8", "group": "OH", "length_ang": 1.929, "bond_order": 0.68, "charge": -0.8, "hydrogen_bonds_accepted": 2, "angle_from_the_leaving_atom": 84}, {"atoms": "Ti6–O9", "group": "OH", "length_ang": 1.809, "bond_order": 1.08, "charge": -0.73, "hydrogen_bonds_accepted": 0, "angle_from_the_leaving_atom": 179}, {"atoms": "Ti6–O14", "group": "O(P)", "length_ang": 1.921, "bond_order": 0.67, "charge": -0.93, "hydrogen_bonds_accepted": 0, "angle_from_the_leaving_atom": 78}, {"atoms": "Ti6–O18", "group": "OH₂", "length_ang": 2.229, "bond_order": 0.28, "charge": -0.73, "hydrogen_bonds_accepted": 0, "angle_from_the_leaving_atom": 89}]}, {"point": "the products' complex", "molecules": "TiH₉PO₉ + TiH₆O₅ + H₂O", "free_energy_at_25_C_kJ_per_mol": {"ωB97M-V": -11.0, "PBE0-D3(BJ)": 0.9, "r²SCAN-D4": -13.7, "LC-ωPBE-D3(BJ)": -8.9, "ωB97M-V in C-PCM": -10.6}, "energy_without_thermal_terms_by_ωB97M-V_kJ_per_mol": -94.3, "centre": "Ti6", "centre's_charge": 1.5, "centre's_neighbours": [{"atoms": "Ti6–O5", "group": "OH(Ti), which leaves", "length_ang": 4.192, "bond_order": 0, "charge": -0.81, "hydrogen_bonds_accepted": 1}, {"atoms": "Ti6–O7", "group": "OH", "length_ang": 1.82, "bond_order": 1.04, "charge": -0.74, "hydrogen_bonds_accepted": 0}, {"atoms": "Ti6–O8", "group": "OH", "length_ang": 1.897, "bond_order": 0.78, "charge": -0.79, "hydrogen_bonds_accepted": 1}, {"atoms": "Ti6–O9", "group": "OH", "length_ang": 1.858, "bond_order": 0.89, "charge": -0.75, "hydrogen_bonds_accepted": 1}, {"atoms": "Ti6–O13", "group": "O(P)", "length_ang": 1.989, "bond_order": 0.52, "charge": -0.96, "hydrogen_bonds_accepted": 0}, {"atoms": "Ti6–O17", "group": "OH₂", "length_ang": 2.187, "bond_order": 0.29, "charge": -0.72, "hydrogen_bonds_accepted": 0}, {"atoms": "Ti6–O18", "group": "OH₂", "length_ang": 2.156, "bond_order": 0.32, "charge": -0.72, "hydrogen_bonds_accepted": 0}]}], "barrier": {"at_25_C_kJ_per_mol": {"ωB97M-V": 46.4, "PBE0-D3(BJ)": 49.8, "r²SCAN-D4": 50.3, "LC-ωPBE-D3(BJ)": 43.9, "ωB97M-V in C-PCM": 47.9}, "range_over_the_methods_kJ_per_mol": 6.4, "that_range_as_percent_of_ωB97M-V's_barrier": 14, "by_ωB97M-V_it_runs": "from intermediate 1 to saddle 2", "its_parts_by_ωB97M-V_kJ_per_mol": {"energy_in_a_vacuum": 94.8, "the_continuum": -45.9, "zero_point_energy": -2.6, "thermal_enthalpy": -1.1, "minus_T_times_entropy": 1.3}, "the_same_rise_by_the_structures'_B3LYP-D4_kJ_per_mol": 42.1}, "rates": [{"celsius": 25, "barrier_by_ωB97M-V_kJ_per_mol": 46.4, "log10_of_the_rate_per_second_with_1_mol_per_L_of_etchant": {"ωB97M-V": 4.7, "PBE0-D3(BJ)": 4.1, "r²SCAN-D4": 4.0, "LC-ωPBE-D3(BJ)": 5.1, "ωB97M-V in C-PCM": 4.4}}, {"celsius": 80, "barrier_by_ωB97M-V_kJ_per_mol": 46.7, "log10_of_the_rate_per_second_with_1_mol_per_L_of_etchant": {"ωB97M-V": 6.0, "PBE0-D3(BJ)": 5.5, "r²SCAN-D4": 5.4, "LC-ωPBE-D3(BJ)": 6.3, "ωB97M-V in C-PCM": 5.7}}, {"celsius": 160, "barrier_by_ωB97M-V_kJ_per_mol": 47.3, "log10_of_the_rate_per_second_with_1_mol_per_L_of_etchant": {"ωB97M-V": 7.3, "PBE0-D3(BJ)": 6.1, "r²SCAN-D4": 6.8, "LC-ωPBE-D3(BJ)": 7.6, "ωB97M-V in C-PCM": 7.1}}], "other_minima": [{"point": "intermediate 2", "what": "an intermediate with the bond whole, and a new group other than water on the metal", "molecules": "Ti₂H₁₃PO₁₃ + 2 H₂O", "free_energy_at_25_C_kJ_per_mol": {"ωB97M-V": -21.3, "PBE0-D3(BJ)": -3.5, "r²SCAN-D4": -17.0, "LC-ωPBE-D3(BJ)": -21.3, "ωB97M-V in C-PCM": -24.7}, "energy_without_thermal_terms_by_ωB97M-V_kJ_per_mol": -115.5, "centre": "Ti6", "centre's_charge": 1.4, "centre's_neighbours": [{"atoms": "Ti6–O5", "group": "OH(Ti), which leaves", "length_ang": 2.048, "bond_order": 0.44, "charge": -0.76, "hydrogen_bonds_accepted": 0}, {"atoms": "Ti6–O7", "group": "O", "length_ang": 1.641, "bond_order": 1.95, "charge": -0.68, "hydrogen_bonds_accepted": 0, "angle_from_the_leaving_atom": 104}, {"atoms": "Ti6–O8", "group": "OH", "length_ang": 1.933, "bond_order": 0.66, "charge": -0.83, "hydrogen_bonds_accepted": 2, "angle_from_the_leaving_atom": 91}, {"atoms": "Ti6–O9", "group": "OH₂", "length_ang": 2.132, "bond_order": 0.34, "charge": -0.72, "hydrogen_bonds_accepted": 0, "angle_from_the_leaving_atom": 151}, {"atoms": "Ti6–O13", "group": "O(P)", "length_ang": 1.992, "bond_order": 0.5, "charge": -0.97, "hydrogen_bonds_accepted": 0, "angle_from_the_leaving_atom": 86}]}], "ways_into_side_wells": [{"from": "intermediate 1", "to": "intermediate 2", "point": "saddle 3", "what": "Between the two ends of its descents, H31 moves from O16 to O5.", "unstable_mode_per_cm": "719i", "that_mode_mostly_changes": ["O16–H31", "O5–H31"], "free_energy_at_25_C_kJ_per_mol": {"ωB97M-V": 4.2, "PBE0-D3(BJ)": 7.9, "r²SCAN-D4": -9.4, "LC-ωPBE-D3(BJ)": 3.4, "ωB97M-V in C-PCM": 12.1}, "energy_without_thermal_terms_by_ωB97M-V_kJ_per_mol": -82.0, "centre": "Ti6", "centre's_charge": 1.49, "centre's_neighbours": [{"atoms": "Ti6–O5", "group": "OH(Ti), which leaves", "length_ang": 2.03, "bond_order": 0.48, "charge": -0.78, "hydrogen_bonds_accepted": 0}, {"atoms": "Ti6–O7", "group": "OH", "length_ang": 1.844, "bond_order": 0.94, "charge": -0.74, "hydrogen_bonds_accepted": 1, "angle_from_the_leaving_atom": 94}, {"atoms": "Ti6–O8", "group": "OH₂", "length_ang": 2.301, "bond_order": 0.22, "charge": -0.7, "hydrogen_bonds_accepted": 1, "angle_from_the_leaving_atom": 83}, {"atoms": "Ti6–O9", "group": "OH₂", "length_ang": 2.143, "bond_order": 0.34, "charge": -0.71, "hydrogen_bonds_accepted": 0, "angle_from_the_leaving_atom": 81}, {"atoms": "Ti6–O13", "group": "O(P)", "length_ang": 1.864, "bond_order": 0.82, "charge": -0.88, "hydrogen_bonds_accepted": 0, "angle_from_the_leaving_atom": 91}, {"atoms": "Ti6–O15", "group": "OH", "length_ang": 1.821, "bond_order": 1.04, "charge": -0.74, "hydrogen_bonds_accepted": 0, "angle_from_the_leaving_atom": 161}], "other_changing_bonds": [{"atoms": "O5–H31", "length_ang": 1.171, "bond_order": 0.45}, {"atoms": "O16–H31", "length_ang": 1.258, "bond_order": 0.37}]}], "net_reaction": {"about": "That bond's reaction with the neutral reagent, between separate molecules in the continuum with no explicit water, each at 1 mol/L but for water, which is pure. Against eight measured equilibria, ωB97M-V's net reactions are 28 kJ/mol (109%) too favourable for the four in which HF replaces a borate's OH, and 6 (47%) off on average for the rest.", "smiles": "O=P(O)(O)O + [OH][Ti]([OH])([OH])[O][Ti]([OH])([OH])[OH] >> O=P(O)(O)[O][Ti]([OH])([OH])[OH] + [OH][Ti]([OH])([OH])[OH]", "free_energy_at_25_C_kJ_per_mol": {"ωB97M-V": -0.7, "PBE0-D3(BJ)": 0.1, "r²SCAN-D4": 2.4, "LC-ωPBE-D3(BJ)": -2.8, "CCSD(T)": 10.0, "ωB97M-V in C-PCM": 4.9}, "energy_without_thermal_terms_by_ωB97M-V_kJ_per_mol": 4.1}, "other_saddles_or_held_points": {"about": "These are the structures' own B3LYP-D4 energies, with no thermal terms, above the reactants' complex. None is on the paths above.", "list": [{"between": ["the reactants' complex", "an intermediate with the bond whole, and a new group other than water on the metal"], "is_a_saddle": true, "energy_kJ_per_mol": 9.5, "changing_bonds_ang": ["Ti–O 2.77"]}, {"between": ["the products' complex", "intermediate 2"], "is_a_saddle": true, "energy_kJ_per_mol": 11.4, "changing_bonds_ang": ["O–Ti 2.94"]}, {"between": ["intermediate 2", "an intermediate with the bond whole, and a new group other than water on the metal"], "is_a_saddle": true, "energy_kJ_per_mol": 59.4, "changing_bonds_ang": ["O–H 1.29", "O–H 1.15"]}]}, "starts_in_the_search": 10499, "series": ["M(OH)₃–OM(OH)₃, in which what changes is the element M", "Ti(OH)₃–OTi(OH)₃ with each etchant"], "structures_ang": {"the separate cluster": ["O -1.790 0.089 1.139", "Ti -1.067 1.429 0.166", "O -0.587 2.858 1.194", "O -2.197 2.038 -1.131", "O 0.405 0.627 -0.563", "Ti 1.207 -0.985 -0.468", "O 2.856 -0.917 0.282", "O 0.030 -1.947 0.574", "O 1.415 -1.752 -2.107", "H -1.312 -0.775 1.121", "H -0.229 2.789 2.094", "H -2.827 1.477 -1.610", "H 3.134 -0.312 0.989", "H 0.258 -2.747 1.076", "H 0.703 -1.872 -2.757"], "the reactants' complex": ["O -2.976 -0.334 -1.425", "Ti -1.791 -0.425 -0.002", "O -1.207 -2.357 -0.749", "O -2.471 0.931 1.133", "O -0.407 0.451 -0.576", "Ti 0.595 2.094 -0.863", "O 1.501 3.683 -0.615", "O -0.414 2.643 -2.297", "O 1.982 1.126 -1.735", "O 3.012 -1.139 -1.121", "P 2.348 -2.038 -0.002", "O 1.306 -2.966 -0.559", "O 1.910 -1.173 1.164", "O 3.564 -2.987 0.442", "O -0.650 -1.205 1.664", "O -3.373 -1.719 0.990", "O -0.857 2.905 0.553", "O 1.615 1.466 1.032", "H -2.680 0.059 -2.261", "H -1.463 -2.511 -1.671", "H -3.421 1.024 1.300", "H 2.006 3.952 0.166", "H -1.011 2.035 -2.761", "H 2.724 1.658 -2.062", "H 2.557 -0.247 -1.334", "H -0.225 -2.591 -0.674", "H 4.311 -2.514 0.847", "H -0.907 -2.073 2.009", "H 0.344 -1.238 1.507", "H -3.470 -1.627 1.951", "H -3.292 -2.672 0.824", "H -0.514 3.371 1.330", "H -1.532 2.236 0.877", "H 1.132 1.701 1.839", "H 1.753 0.479 1.081"], "saddle 1": ["O -2.733 -0.354 -2.012", "Ti -1.687 -0.096 -0.515", "O -0.597 -1.889 -1.058", "O -2.611 1.266 0.429", "O -0.429 0.987 -1.099", "Ti 0.905 2.317 -0.727", "O 0.147 3.750 -1.551", "O 2.061 1.699 -2.110", "O 2.212 3.137 0.280", "O 3.515 -0.181 -1.119", "P 2.636 -0.733 0.080", "O 1.909 -1.996 -0.277", "O 1.773 0.404 0.605", "O 3.725 -1.159 1.176", "O -0.599 -0.486 1.275", "O -2.997 -1.572 0.547", "O -0.392 2.649 1.071", "O -1.198 -3.062 1.969", "H -3.379 -1.067 -2.130", "H -0.606 -2.067 -2.011", "H -3.292 1.009 1.069", "H -0.544 3.664 -2.228", "H 1.631 1.372 -2.916", "H 2.647 2.712 1.035", "H 3.027 0.573 -1.600", "H 0.366 -1.929 -0.768", "H 4.273 -0.423 1.498", "H -0.584 -1.412 1.604", "H 0.344 -0.180 1.134", "H -2.507 -2.256 1.062", "H -3.629 -2.052 -0.011", "H -0.011 2.339 1.907", "H -1.273 2.191 0.979", "H -1.346 -3.351 2.884", "H -0.759 -3.806 1.528"], "intermediate 1": ["O -3.424 0.433 -0.991", "Ti -2.211 -0.056 0.298", "O -0.940 -0.688 -1.398", "O -3.345 0.006 1.737", "O -1.170 1.397 0.475", "Ti 0.525 2.149 0.409", "O 0.817 2.512 2.185", "O 0.337 1.686 -1.792", "O 0.139 3.881 -0.076", "O 3.291 0.184 -1.057", "P 2.302 -0.626 -0.255", "O 1.462 -1.638 -1.010", "O 1.382 0.339 0.561", "O 3.076 -1.514 0.850", "O -0.700 -1.036 1.500", "O -2.741 -2.199 0.006", "O 2.546 2.587 -0.267", "O -0.236 -3.389 0.227", "H -3.191 0.817 -1.850", "H -1.390 -1.201 -2.086", "H -3.032 -0.043 2.654", "H 0.956 1.800 2.828", "H -0.179 0.852 -1.882", "H 0.304 4.286 -0.940", "H 1.163 1.542 -2.279", "H -0.037 -1.115 -1.251", "H 3.715 -1.007 1.378", "H -0.517 -1.977 1.268", "H 0.149 -0.559 1.314", "H -3.336 -2.545 0.691", "H -1.963 -2.803 -0.007", "H 2.640 3.298 -0.919", "H 2.978 1.766 -0.652", "H 0.124 -4.221 0.567", "H 0.503 -2.917 -0.232"], "saddle 2": ["O 2.021 -0.921 -0.049", "Ti 0.567 -1.244 1.607", "O -0.146 -1.789 3.215", "O 1.572 0.441 2.344", "O -0.680 -0.429 0.838", "Ti -1.274 -0.311 -1.564", "O -2.611 -1.406 -0.935", "O 0.080 -1.671 -1.760", "O -1.718 -0.193 -3.313", "O 0.539 3.584 -1.109", "P 0.554 2.237 -0.446", "O 1.895 1.771 0.111", "O -0.493 2.312 0.779", "O -0.016 1.132 -1.402", "O 0.226 -2.994 0.498", "O -2.023 3.705 -2.049", "O 2.549 -2.486 2.313", "O -2.751 1.292 -1.098", "H 2.132 0.063 -0.132", "H 0.378 -2.281 3.868", "H 1.785 1.089 1.599", "H -2.913 -1.421 -0.014", "H 0.214 -2.067 -2.634", "H -1.181 0.299 -3.957", "H -2.499 2.207 -1.407", "H 2.391 0.280 2.840", "H -0.717 1.400 1.077", "H 0.905 -3.688 0.534", "H 0.118 -2.721 -0.464", "H 1.520 -1.179 -0.863", "H -1.083 3.783 -1.740", "H 2.763 -2.416 3.256", "H 3.349 -2.197 1.845", "H -2.491 4.443 -1.629", "H -2.963 1.375 -0.156"], "the products' complex": ["O -1.971 -2.039 -3.916", "Ti -1.022 -1.232 -2.563", "O -1.761 0.374 -1.896", "O -2.660 -2.104 -1.237", "O -0.044 -2.337 -1.382", "Ti -0.046 0.294 1.881", "O -1.115 -0.272 3.242", "O 1.657 -0.145 2.592", "O 0.000 2.105 2.291", "O 2.395 0.023 -1.827", "P 2.168 0.738 -0.536", "O 3.211 0.260 0.559", "O 0.774 0.579 0.092", "O 2.430 2.276 -0.783", "O 0.390 -0.549 -3.413", "O 1.849 3.765 1.266", "O -0.180 -1.775 1.185", "O -1.851 0.532 0.725", "H -1.711 -1.913 -4.842", "H -1.349 1.191 -2.219", "H -3.526 -1.681 -1.357", "H -2.463 -2.016 -0.290", "H 1.760 -1.033 2.970", "H -0.542 2.457 3.015", "H -1.811 0.466 -0.278", "H 2.743 0.065 1.439", "H -0.139 -1.979 0.203", "H -1.778 -0.972 3.326", "H 0.910 -2.374 -1.553", "H 1.165 3.197 1.711", "H 2.240 2.875 0.016", "H 2.587 3.817 1.892", "H -0.897 -2.315 1.549", "H -2.611 0.002 1.009", "H 1.198 -0.279 -2.875"], "intermediate 2": ["O -0.957 -0.823 -0.149", "Ti -1.481 -0.251 1.561", "O -0.531 -1.534 2.499", "O -2.469 0.471 2.928", "O -0.107 1.163 1.514", "Ti 1.064 1.565 -0.117", "O 1.915 2.895 0.328", "O -0.474 2.196 -1.105", "O 1.865 1.033 -2.020", "O 1.215 -2.121 -0.559", "P 2.328 -1.529 0.396", "O 2.014 -2.087 1.851", "O 2.158 -0.004 0.435", "O 3.678 -1.993 -0.035", "O -3.235 -1.441 1.173", "O -1.508 0.206 -2.629", "O -2.606 1.307 0.330", "O 4.230 -0.183 -2.070", "H -1.289 -0.528 -1.032", "H -0.699 -1.684 3.444", "H -3.245 1.049 2.877", "H 2.770 0.603 -2.074", "H -0.503 3.126 -1.375", "H 1.791 1.667 -2.750", "H 0.315 -1.658 -0.425", "H 1.075 -1.897 2.148", "H -2.436 0.396 -2.830", "H -3.121 -2.225 0.610", "H -3.787 -1.709 1.926", "H -1.153 1.040 -2.229", "H -0.176 1.855 2.191", "H -3.252 0.916 -0.279", "H -1.916 1.726 -0.251", "H 4.389 -0.658 -2.901", "H 4.140 -0.888 -1.383"], "saddle 3": ["O -3.006 1.272 0.198", "Ti -2.111 -0.221 0.869", "O -1.004 -1.990 1.514", "O -2.875 -0.248 2.538", "O -0.433 0.500 0.563", "Ti 0.648 0.915 -1.103", "O 1.426 2.414 -0.364", "O -0.480 -0.900 -1.956", "O -1.161 1.955 -1.590", "O 1.447 -2.690 -1.254", "P 2.239 -1.814 -0.163", "O 1.596 -2.035 1.201", "O 1.953 -0.323 -0.613", "O 3.692 -2.137 -0.260", "O 1.087 1.175 -2.852", "O 1.082 0.246 2.439", "O -2.710 -1.382 -0.474", "O 2.904 2.124 1.906", "H -3.951 1.283 -0.021", "H -1.390 -2.857 1.316", "H -2.606 -0.925 3.180", "H 1.597 3.196 -0.913", "H -1.346 -1.155 -1.538", "H -1.479 1.904 -2.504", "H 0.648 -2.211 -1.587", "H -0.014 -2.053 1.337", "H 1.444 -0.633 2.133", "H 0.530 1.318 -3.633", "H -0.644 -0.822 -2.909", "H 1.823 0.908 2.331", "H 0.284 0.442 1.487", "H -3.480 -1.115 -1.001", "H -1.949 1.798 -0.996", "H 3.774 1.760 1.682", "H 2.466 2.303 1.037"]}, "run_times": ["search by a learned potential (OrbMol-v2) plus a model of solvation (35 atoms): 1,254 s on 32 vCPUs (Intel Xeon).", "convergence of saddles, with the descents to their ends, by B3LYP-D4 in C-PCM water, in PySCF, 11 runs (35 atoms): 296 to 3,840 s each on 16 vCPUs (AMD EPYC, Intel Xeon).", "relaxation of the lowest candidates by B3LYP-D4 in C-PCM water, in PySCF, 13 runs (35 atoms): 165 to 2,677 s each on 16 vCPUs (AMD EPYC, Intel Xeon).", "search by a learned potential (OrbMol-v2) plus a model of solvation, 6 runs (14 to 35 atoms): 144 to 2,485 s each on 16 vCPUs (AMD EPYC, Intel Xeon).", "vibrations by B3LYP-D4 in C-PCM water, in PySCF, 18 runs (35 atoms): 1,010 to 2,386 s each on 32 vCPUs (AMD EPYC, Intel Xeon).", "def2-TZVPD single points in PySCF, in four functionals in SMD water, and in ωB97M-V also in C-PCM and a vacuum, 18 runs (35 atoms): 962 to 1,668 s each on 16 vCPUs (AMD EPYC, Intel Xeon).", "relaxation of the lowest candidates by B3LYP-D4 in C-PCM water, in PySCF, 4 runs (14 to 20 atoms): 146 to 377 s each on 8 vCPUs (AMD EPYC, Intel Xeon).", "vibrations by B3LYP-D4 in C-PCM water, in PySCF, 4 runs (14 to 20 atoms): 218 to 352 s each on 16 vCPUs (AMD EPYC, Intel Xeon).", "def2-TZVPD single points in PySCF, in four functionals in SMD water, and in ωB97M-V also in C-PCM and a vacuum, 6 runs (8 to 20 atoms): 177 to 500 s each on 4 vCPUs (AMD EPYC, Intel Xeon).", "search by a learned potential (OrbMol-v2) plus a model of solvation, 2 runs (8 to 9 atoms): 161 to 205 s each on 4 vCPUs (AMD EPYC, Intel Xeon).", "relaxation of the lowest candidates by B3LYP-D4 in C-PCM water, in PySCF, 2 runs (8 to 9 atoms): 66 to 163 s each on 4 vCPUs (AMD EPYC).", "vibrations by B3LYP-D4 in C-PCM water, in PySCF, 2 runs (8 to 9 atoms): 79 to 149 s each on 4 vCPUs (AMD EPYC)."]}